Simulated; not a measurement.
{"formula": "Sc2Fe9Ga8", "space_group": "R-3m", "property": "altermagnetism and spin splitting", "method": {"name": "r²SCAN", "program": "dft", "known_error": "Its classing of a given order agreed with a second analysis for all 137 antiferromagnets in our tests, so it is as sure as the calculated order and structure."}, "notes": ["The remaining notes are on the crystal's structure and ground state.", "r²SCAN puts the magnetic metals Cr, Fe and Co too low in energy beside many of their compounds, so one that has been made can seem unstable, most of all where that element is among its competing phases.", "r²SCAN can give a metal moments that are too large, or that the real one lacks, and can choose the wrong order."], "caution": "The crystal's structure or ground state is in some doubt; see the notes after the results.", "structure": {"cell": {"a": 8.65, "c": 12.508}, "sites": [["Sc", "6c", 0, 0, 0.3737], ["Fe", "9d", 0.5, 0, 0.5], ["Fe", "18h", 0.1654, 0.8346, 0.4982], ["Ga", "6c", 0, 0, 0.141], ["Ga", "18f", 0.3267, 0, 0]], "relaxed_in": "r²SCAN", "starting_structure": "a guess, made by putting other elements into another crystal's structure, and relaxing or resizing it with learned potentials"}, "values": {"is_altermagnet": false, "largest_spin_moment_within_a_sphere_μB": 2.44}, "ground_state": {"method": "r²SCAN", "program": "dft", "energy_above_hull_meV_per_atom": 3, "magnetic_order": "antiferromagnetic", "kind_of_order_is_decided_in_this_method": false}, "notes_on_the_results": {"notes": ["In the calculated order, spins are parallel out to 2.51 Å, and opposed in all of the Fe2–Fe2 pairs at 4.12 Å and in all of the Fe1–Fe2 pairs at 4.19 Å. An element's sites are numbered as they come in the structure. The real crystal's pattern can be another.", "It isn't an altermagnet, since a translation takes one spin's atoms to the other's, which makes the two spins' bands the same at every k-point. None of the orders that were searched is one.", "The remaining notes are on the crystal's structure and ground state.", "The magnetic order is undecided, since the lowest states are too close to rank with confidence."]}}